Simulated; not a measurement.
{"series": "Rh(CH2CHCHCH2)(Cp)* + O* → Rh(cyclo[CCHCHCHCH])(CH2CHCHCH2)* + OH* (Cp is cyclopentadienyl, C5H5) on Rh(211)", "what_changes": "the layer that covers the face", "about": "These values are gathered from the members' own records, and the series may have further members that aren't given here. A pair of members is compared in the methods that have both. The methods disagree on it if two put it in opposite orders, each by more than any stated margin, and it's otherwise too close to tell if one is within that margin. Signs are counted likewise. A percentage is null where the mean size is within the margin. Agreement between methods doesn't show that they're right.", "quantities": [{"quantity": "the top above the reactants, in eV", "methods_and_checks": ["Plane-wave PAW DFT. rev-vdW-DF2 made the structures and vibrations, from starts that learned potentials proposed, and r²SCAN+rVV10, optB88-vdW and RPBE are single points on those structures. optB88-vdW is close kin to rev-vdW-DF2, so their agreement shows little. RPBE has no dispersion, so it binds large fragments too weakly, to the slab and to each other. A star marks what is adsorbed. Energies are electronic, with no zero-point energy unless they say so. PET-MAD ran with D3 dispersion. A covered cell keeps its whole layer, and no barrier to getting through that is counted. Against 15 barriers of small molecules on Ru, Rh, Ir and NiAl, derived from measurements (three are those of functionals that match molecular beams, one of them RPBE), the mean absolute error was 0.41 eV (46% of the mean size) in rev-vdW-DF2, 0.50 (55%) in r²SCAN+rVV10, 0.35 (39%) in optB88-vdW and 0.16 (18%) in RPBE. On average rev-vdW-DF2 put the 7 from the gas 0.56 eV (77%) too low, the 5 splittings on the surface 0.29 eV (31%) too low and the 3 recombinations 0.28 eV (22%) too high. In rev-vdW-DF2, 29 differences between them of over 0.2 eV (0.87 on average) were 58% off, and 86% had the right sign. So rev-vdW-DF2 missed our pass mark (0.2 eV and 25%, with differences under 50% off and 85% right in sign). RPBE met it. Trends between faces are barely tested. No measured case had a halogen, a precursor or a large ligand, or was on Mo or a silicide. That check is of clean faces. Among spectators only two values were checked, water's binding among O on Ru and CO's barrier to burning among O on Rh (with 0.44 of a layer, against the measured 0.5), and the mean absolute error was 0.18 eV (20% of the mean size) in rev-vdW-DF2, 0.33 (37%) in r²SCAN+rVV10, 0.18 (21%) in optB88-vdW and 0.27 (30%) in RPBE. These are too few for a pass."], "members": [{"member": "none", "rev-vdW-DF2": 1.64, "r²SCAN+rVV10": 1.67, "optB88-vdW": 1.67, "RPBE": 1.72}, {"member": "O*, 14 in the cell, or 7.9 a nm²", "note": "Its own record lists doubts. ", "rev-vdW-DF2": 1.9, "r²SCAN+rVV10": 1.8, "optB88-vdW": 1.86, "RPBE": 1.88}], "agreement": {"margin": 0.05, "all methods but RPBE": {"on_each_member's_sign": {"agree": 2, "disagree": 0}, "on_each_pair's_order": {"agree": 1, "disagree": 0}}, "all methods": {"on_each_member's_sign": {"agree": 2, "disagree": 0}, "on_each_pair's_order": {"agree": 1, "disagree": 0}}, "r²SCAN+rVV10 against rev-vdW-DF2": {"on_each_member's_sign": {"agree": 2, "disagree": 0}, "on_each_pair's_order": {"agree": 1, "disagree": 0}, "mean_difference": -0.035, "mean_absolute_difference_as_percent_of_the_mean_size": 3.7, "mean_absolute_difference_in_changes_between_members_as_percent_of_their_mean_size": 50.0}, "optB88-vdW against rev-vdW-DF2": {"on_each_member's_sign": {"agree": 2, "disagree": 0}, "on_each_pair's_order": {"agree": 1, "disagree": 0}, "mean_difference": -0.005, "mean_absolute_difference_as_percent_of_the_mean_size": 2.0, "mean_absolute_difference_in_changes_between_members_as_percent_of_their_mean_size": 26.9}, "RPBE against rev-vdW-DF2": {"on_each_member's_sign": {"agree": 2, "disagree": 0}, "on_each_pair's_order": {"agree": 1, "disagree": 0}, "mean_difference": 0.03, "mean_absolute_difference_as_percent_of_the_mean_size": 2.8, "mean_absolute_difference_in_changes_between_members_as_percent_of_their_mean_size": 38.5}}}]}